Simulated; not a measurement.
{"what": "Decomposition of Al(C2H5)2I in the gas", "formula": "AlC4H10I", "about": "The first step by which one uncharged molecule falls into two, in the gas, which competes with atomic layer deposition. Routes of several steps, chains of radicals, reactions between molecules and those on surfaces weren't searched, and any of them can be far faster. The molecule is a precursor, a co-reactant or a possible by-product of a cycle that deposits a conductor, and may never have been made. Formulas show which atoms are joined, and no multiple bonds.", "method": {"program": "The DFT code, in Gaussian basis sets, with all electrons and scalar relativity (X2C), but for the values that are marked as in plane waves.", "search": "The learned potential OrbMol-v2 searched each species' shapes, conformers and spins. It also ranked the breaking of every bond outside a ring, and the usual eliminations, in which an atom or group moves through a ring of up to six to another that then leaves. It sought the saddles of up to six with low products. DFT followed the loss of each ligand from a metal, and what the potential found likeliest of the rest. Retro-ene steps, those that break two bonds of a ring, and most within one alkyl group weren't searched.", "structures": "The lowest few forms of each low spin, and the saddles, were relaxed in PBE0-D3(BJ), which also gave the harmonic vibrations. That used x2c-TZVPPall on C and H, and the energies' basis on other atoms.", "energies": "Single points on those structures, each with a search for lower electronic states, in x2c-TZVPPall (quadruple zeta from K on) with added diffuse functions, and with no counterpoise correction. Open shells are unrestricted, and so is a singlet where that lowers it. Each species has the spin that is lowest in ωB97M-V, which is the main method, and a saddle has the molecule's. ωB97M(2) is a double hybrid, which can fail badly for a partly filled d shell.", "CCSD(T)": "On restricted Hartree–Fock orbitals, in x2c-TZVPPall, plus MP2's change on going to x2c-QZVPPall with added diffuse functions. Hf to Hg instead have cc-pwCVTZ-PP and cc-pwCVQZ-PP, with core potentials. The valence is correlated, with any shells just under it. It isn't extrapolated to a complete basis.", "plane_waves": "Four functionals that are used on metals' surfaces are shown for comparison, and enter no rate. They are PAW single points on the same structures and spins, with 10 Å or more between periodic images, and cutoffs centred on 510 or 570 eV. RPBE has no dispersion, and optB88-vdW is close kin to rev-vdW-DF2, so their agreement shows little.", "thermal_terms": "An ideal gas of rigid rotors with unscaled harmonic vibrations, in one conformer. The entropy of modes under about 100 cm⁻¹ is damped by Grimme's formula. All the methods share these terms, and the spin–orbit shift.", "charges_and_bond_orders": "Intrinsic charges come from the DFT code's own form of intrinsic atomic orbitals, and bond orders are Wiberg–Mayer indices in similar orbitals.", "rates": "A channel with a saddle has transition-state theory's rate, with no tunnelling. One without is a rough ceiling, as no path was calculated: the equilibrium constant, times the rate at which its products would rejoin at every collision of hard spheres 5 Å across. That ceiling and kT/h cap every channel. A barrier to rejoining, a change of spin or the need to line up can make the real rate lower by powers of ten. Each is then slowed to 100 Pa of N2 by Lindemann and Hinshelwood's formula, with strong collisions and harmonic states. They're forward rates alone, and an error of 10 kJ/mol changes one 8-fold at 300 °C. The shared entropies' error can be tenfold too, and isn't in the spread."}, "check_against_measurements": "A check on 9 measured activation energies (of β-hydride elimination from alkyls of B, Al and Ga, and of the decay of SiH4, Si2H6 and GeH4) missed its marks, as only 5 gave a saddle in PBE0. With ωB97M-V added for such saddles, 9 of the same cases give one, and ωB97M-V is off by a mean of 10 kJ/mol (6.3%), and most on Si2H6, whose saddle lies under its products. Its changes between like molecules are 83% off, and too few are clear for a verdict. On 36 measured main-group bond enthalpies (nearly all to H, halogens or alkyls, and none of them to Ga or In), ωB97M-V is off by a mean of 10 kJ/mol (3.1%), and passes the marks that were set beforehand. Against 5 measured rates of silanes' and aluminium alkyls' eliminations at high pressure, the rates were off by a mean factor of 18.1 in ωB97M-V, 19.8 in PBE0-D3(BJ) and 86.0 in r²SCAN-D4. As free-energy barriers, in ωB97M-V, 8 differences between them of over 0.2 eV (0.68 on average) were 29% off, and 100% had the right sign. So ωB97M-V missed our pass mark (tenfold, with differences under 50% off and 85% right in sign). No transition metal's rate was checked, nor the slowing at low pressure.", "searched": {"starts_of_the_molecule": 36, "channels_ranked_by_the_learned_potential": 12, "saddles_sought": 5, "saddles_that_it_found": 4}, "channels": [{"reaction": "Al(C2H5)2I → AlH(C2H5)I + C2H4", "how": "H moves from C to Al through a ring of 4 atoms, and the bond between that Al and C breaks", "products_less_the_molecule": {"enthalpy_at_298_K_kJ_per_mol": {"ωB97M-V": 126.6, "PBE0-D3(BJ)": 140.2, "r²SCAN-D4": 132.0, "ωB97M(2)": 126.3, "CCSD(T)": 121.3}, "agreement": "They agree on its sign, and span 19 kJ/mol, or 15% of ωB97M-V's.", "the_same_in_plane_waves": {"rev-vdW-DF2": 118.0, "r²SCAN+rVV10": 133.9, "optB88-vdW": 115.5, "RPBE": 101.8}, "PBE0-D3(BJ)_entropy_at_298_K_and_1_bar_J_per_mol_K": 152}, "saddle": {"notes": "It's the lowest of 24 tries with the learned potential, refined in PBE0-D3(BJ). Only the potential's own saddle, which lies close by, was followed downhill to both sides.", "over_the_molecule": {"enthalpy_at_298_K_kJ_per_mol": {"ωB97M-V": 137.7, "PBE0-D3(BJ)": 130.9, "r²SCAN-D4": 120.0, "ωB97M(2)": 142.4, "CCSD(T)": 140.4}, "agreement": "They agree on its sign, and span 22 kJ/mol, or 16% of ωB97M-V's.", "the_same_in_plane_waves": {"rev-vdW-DF2": 116.3, "r²SCAN+rVV10": 119.1, "optB88-vdW": 116.4, "RPBE": 122.4}, "PBE0-D3(BJ)_entropy_at_298_K_and_1_bar_J_per_mol_K": -11}, "in_PBE0-D3(BJ)": {"imaginary_wavenumber_cm⁻¹": 645, "breaking": [{"bond": "C–H", "length_Å": 1.744, "PBE0_order": 0.27}, {"bond": "Al–C", "length_Å": 2.125, "PBE0_order": 0.43}], "forming": [{"bond": "Al–H", "length_Å": 1.658, "PBE0_order": 0.55}], "atoms_Å": "Al 0.000 0.000 0.000; C -0.300 -0.060 -1.934; H 0.512 -0.641 -2.382; H -0.192 0.958 -2.324; C -1.652 -0.650 -2.327; H -2.482 -0.058 -1.932; H -1.774 -1.665 -1.942; H -1.776 -0.698 -3.413; C -1.176 1.528 0.892; H -1.729 2.004 0.093; H -1.744 1.026 1.665; C 0.130 1.937 1.160; H 0.580 1.742 2.126; H 0.590 2.736 0.594; H 1.328 0.880 0.460; I -0.152 -2.027 1.474"}}, "forward_rate_at_300_°C": {"log10_per_s_in_100_Pa_of_N2": {"ωB97M-V": 0.1, "PBE0-D3(BJ)": 0.7, "r²SCAN-D4": 1.7, "ωB97M(2)": -0.3, "CCSD(T)": -0.1}, "in_ωB97M-V": {"at_high_pressure": {"log10_per_s": 0.1, "Arrhenius_energy_kJ_per_mol": 145, "log10_of_the_prefactor_per_s": 13.3}, "log10_of_the_share_of_10_Pa_of_this_reactant_that_this_step_alone_would_split_at_equilibrium": -0.1}}}, {"reaction": "Al(C2H5)2I → Al(C2H5)I + C2H5", "how": "a ligand leaves the metal", "products_less_the_molecule": {"enthalpy_at_298_K_kJ_per_mol": {"ωB97M-V": 324.0, "PBE0-D3(BJ)": 298.9, "r²SCAN-D4": 284.9, "ωB97M(2)": 322.5, "CCSD(T)": 317.6}, "agreement": "They agree on its sign, and span 39 kJ/mol, or 12% of ωB97M-V's.", "the_same_in_plane_waves": {"rev-vdW-DF2": 292.1, "r²SCAN+rVV10": 285.8, "optB88-vdW": 290.9, "RPBE": 264.5}, "spin–orbit_shift_within_those_kJ_per_mol (self-consistent two-component PBE0's)": -0.4, "PBE0-D3(BJ)_entropy_at_298_K_and_1_bar_J_per_mol_K": 203}, "ceiling_on_the_forward_rate_at_300_°C": {"log10_per_s_in_100_Pa_of_N2": {"ωB97M-V": -8.9, "PBE0-D3(BJ)": -6.6, "r²SCAN-D4": -5.3, "ωB97M(2)": -8.7, "CCSD(T)": -8.3}, "in_ωB97M-V": {"at_high_pressure": {"log10_per_s": -8.9, "Arrhenius_energy_kJ_per_mol": 324, "log10_of_the_prefactor_per_s": 20.7}, "log10_of_the_share_of_10_Pa_of_this_reactant_that_this_step_alone_would_split_at_equilibrium": -7.4}}}, {"reaction": "Al(C2H5)2I → Al(C2H5)(CH2)I + CH3", "how": "a covalent bond breaks", "products_less_the_molecule": {"enthalpy_at_298_K_kJ_per_mol": {"ωB97M-V": 348.0, "PBE0-D3(BJ)": 341.1, "r²SCAN-D4": 312.7, "ωB97M(2)": 351.5, "CCSD(T)": 340.9}, "agreement": "They agree on its sign, and span 39 kJ/mol, or 11% of ωB97M-V's.", "the_same_in_plane_waves": {"rev-vdW-DF2": 343.0, "r²SCAN+rVV10": 314.4, "optB88-vdW": 333.8, "RPBE": 310.4}, "PBE0-D3(BJ)_entropy_at_298_K_and_1_bar_J_per_mol_K": 171}, "ceiling_on_the_forward_rate_at_300_°C": {"log10_per_s_in_100_Pa_of_N2": {"ωB97M-V": -12.4, "PBE0-D3(BJ)": -11.8, "r²SCAN-D4": -9.2, "ωB97M(2)": -12.8, "CCSD(T)": -11.8}, "in_ωB97M-V": {"at_high_pressure": {"log10_per_s": -12.4, "Arrhenius_energy_kJ_per_mol": 353, "log10_of_the_prefactor_per_s": 19.7}, "log10_of_the_share_of_10_Pa_of_this_reactant_that_this_step_alone_would_split_at_equilibrium": -9.2}}}, {"reaction": "Al(C2H5)2I → Al(C2H5)2 + I", "how": "a ligand leaves the metal", "products_less_the_molecule": {"enthalpy_at_298_K_kJ_per_mol": {"ωB97M-V": 363.4, "PBE0-D3(BJ)": 356.8, "r²SCAN-D4": 354.8, "ωB97M(2)": 369.1, "CCSD(T)": 366.5}, "agreement": "They agree on its sign, and span 14 kJ/mol, or 4% of ωB97M-V's.", "the_same_in_plane_waves": {"rev-vdW-DF2": 345.1, "r²SCAN+rVV10": 356.3, "optB88-vdW": 344.8, "RPBE": 319.8}, "spin–orbit_shift_within_those_kJ_per_mol (self-consistent two-component PBE0's)": -32.1, "PBE0-D3(BJ)_entropy_at_298_K_and_1_bar_J_per_mol_K": 130}, "ceiling_on_the_forward_rate_at_300_°C": {"log10_per_s_in_100_Pa_of_N2": {"ωB97M-V": -16.5, "PBE0-D3(BJ)": -15.9, "r²SCAN-D4": -15.7, "ωB97M(2)": -17.0, "CCSD(T)": -16.8}, "in_ωB97M-V": {"at_high_pressure": {"log10_per_s": -16.5, "Arrhenius_energy_kJ_per_mol": 363, "log10_of_the_prefactor_per_s": 16.6}, "log10_of_the_share_of_10_Pa_of_this_reactant_that_this_step_alone_would_split_at_equilibrium": -11.1}}}, {"reaction": "Al(C2H5)2I → Al(C2H5) + CH3CH2I", "how": "an elimination", "products_less_the_molecule": {"enthalpy_at_298_K_kJ_per_mol": {"ωB97M-V": 297.3, "PBE0-D3(BJ)": 304.7, "r²SCAN-D4": 318.5, "ωB97M(2)": 297.4, "CCSD(T)": 294.5}, "agreement": "They agree on its sign, and span 24 kJ/mol, or 8% of ωB97M-V's.", "the_same_in_plane_waves": {"rev-vdW-DF2": 277.4, "r²SCAN+rVV10": 318.6, "optB88-vdW": 280.9, "RPBE": 266.8}, "spin–orbit_shift_within_those_kJ_per_mol (self-consistent two-component PBE0's)": -1.0, "PBE0-D3(BJ)_entropy_at_298_K_and_1_bar_J_per_mol_K": 163}, "saddle": "In 48 tries the learned potential found no saddle that joins these, which doesn't show that there is none. It has no rate."}], "these_channels_together": {"conditions": "10 Pa of the vapour in 100 Pa of N2. In ωB97M-V at 300 °C the fastest is Al(C2H5)2I → AlH(C2H5)I + C2H4, which has the rate of its saddle. It's for single molecules, with no oligomer counted.", "fastest_of_them_at_300_°C": "the same in every method", "log10_of_the_forward_rate_per_s": {"100 °C": {"ωB97M-V": -6.9, "PBE0-D3(BJ)": -5.9, "r²SCAN-D4": -4.4, "ωB97M(2)": -7.6, "CCSD(T)": -7.3}, "200 °C": {"ωB97M-V": -2.7, "PBE0-D3(BJ)": -1.9, "r²SCAN-D4": -0.7, "ωB97M(2)": -3.2, "CCSD(T)": -3.0}, "300 °C": {"ωB97M-V": 0.1, "PBE0-D3(BJ)": 0.7, "r²SCAN-D4": 1.7, "ωB97M(2)": -0.3, "CCSD(T)": -0.1}, "400 °C": {"ωB97M-V": 2.1, "PBE0-D3(BJ)": 2.6, "r²SCAN-D4": 3.4, "ωB97M(2)": 1.7, "CCSD(T)": 1.9}}, "spread_across_methods_in_powers_of_ten": {"100 °C": 3.1, "200 °C": 2.5, "300 °C": 2.0, "400 °C": 1.7}, "°C_at_which_the_forward_rate_reaches_0.01_per_s": {"ωB97M-V": 220, "PBE0-D3(BJ)": 195, "r²SCAN-D4": 160, "ωB97M(2)": 235, "CCSD(T)": 230}, "°C_at_which_Al(C2H5)2I → AlH(C2H5)I + C2H4_alone_would_split_1%_of_10_Pa_of_its_reactant_at_equilibrium": {"ωB97M-V": 140, "PBE0-D3(BJ)": 180, "r²SCAN-D4": 155, "ωB97M(2)": 140, "CCSD(T)": 120}}, "species": [{"species": "Al(C2H5)2I", "spin_in_ωB97M-V": "singlet", "in_PBE0-D3(BJ)": {"ligands": [{"ligand": "C2H5", "count": 2, "distances_Å": {"Al–C": [1.954]}, "summed_bond_order": 0.83, "intrinsic_charge_e": -0.34}, {"ligand": "I", "count": 1, "distances_Å": {"Al–I": [2.497]}, "summed_bond_order": 1.08, "intrinsic_charge_e": -0.24}], "centre's_charge_e": {"intrinsic": 0.92, "Bader": 2.23}, "dipole_moment_D": 2.23, "highest_filled_level_eV": -7.2, "orbital_gap_eV": 6.22, "zero_point_energy_kJ_per_mol": 341.5, "entropy_at_298_K_J_per_mol_K": 420, "atoms_Å": "Al 0.000 0.000 0.000; C 0.624 -0.120 -1.848; H 1.717 -0.032 -1.821; H 0.288 0.797 -2.349; C 0.205 -1.348 -2.652; H -0.882 -1.436 -2.711; H 0.567 -2.270 -2.193; H 0.590 -1.317 -3.674; C 0.541 1.393 1.260; H 1.638 1.425 1.245; H 0.235 2.351 0.819; C 0.028 1.280 2.692; H 0.376 2.108 3.316; H 0.358 0.352 3.164; H -1.063 1.276 2.729; I -1.610 -1.734 0.799"}}, {"species": "Al(C2H5)I", "spin_in_ωB97M-V": "doublet", "in_PBE0-D3(BJ)": {"ligands": [{"ligand": "C2H5", "count": 1, "distances_Å": {"Al–C": [1.981]}, "summed_bond_order": 0.86, "intrinsic_charge_e": -0.3}, {"ligand": "I", "count": 1, "distances_Å": {"Al–I": [2.515]}, "summed_bond_order": 1.14, "intrinsic_charge_e": -0.22}], "centre's_charge_e": {"intrinsic": 0.53, "Bader": 1.42}, "atoms_Å": "Al 0.000 0.000 0.000; C 0.231 0.956 -1.720; H -0.438 0.484 -2.446; H -0.180 1.959 -1.552; C 1.662 1.029 -2.241; H 2.072 0.036 -2.436; H 1.716 1.594 -3.176; H 2.327 1.512 -1.524; I 2.065 -0.399 1.378"}}, {"species": "C2H5", "spin_in_ωB97M-V": "doublet", "in_PBE0-D3(BJ)": {"bond_lengths_Å": {"C–H": [1.08, 1.09, 1.1], "C–C": [1.48]}, "atoms_Å": "C 0.000 0.000 0.000; H -0.534 0.409 0.847; H -0.582 -0.301 -0.861; C 1.445 -0.302 0.085; H 1.968 0.394 0.744; H 1.925 -0.270 -0.895; H 1.629 -1.309 0.488"}}, {"species": "Al(C2H5)2", "spin_in_ωB97M-V": "doublet", "in_PBE0-D3(BJ)": {"ligands": [{"ligand": "C2H5", "count": 2, "distances_Å": {"Al–C": [1.98]}, "summed_bond_order": 0.86, "intrinsic_charge_e": -0.36}], "centre's_charge_e": {"intrinsic": 0.71, "Bader": 1.47}, "atoms_Å": "Al 0.000 0.000 0.000; C 0.732 -0.232 -1.825; H 1.822 -0.304 -1.699; H 0.570 0.730 -2.330; C 0.216 -1.381 -2.684; H -0.863 -1.308 -2.845; H 0.398 -2.349 -2.211; H 0.689 -1.407 -3.669; C 0.736 1.502 1.061; H 1.824 1.346 1.080; H 0.593 2.401 0.445; C 0.203 1.729 2.471; H 0.682 2.581 2.963; H 0.365 0.855 3.106; H -0.872 1.920 2.467"}}, {"species": "I", "spin_in_ωB97M-V": "doublet"}, {"species": "Al(C2H5)(CH2)I", "spin_in_ωB97M-V": "doublet", "in_PBE0-D3(BJ)": {"ligands": [{"ligand": "CH2", "count": 1, "distances_Å": {"Al–C": [1.917]}, "summed_bond_order": 0.96, "intrinsic_charge_e": -0.32}, {"ligand": "C2H5", "count": 1, "distances_Å": {"Al–C": [1.951]}, "summed_bond_order": 0.83, "intrinsic_charge_e": -0.34}, {"ligand": "I", "count": 1, "distances_Å": {"Al–I": [2.491]}, "summed_bond_order": 1.08, "intrinsic_charge_e": -0.23}], "centre's_charge_e": {"intrinsic": 0.9, "Bader": 2.25}, "atoms_Å": "Al 0.000 0.000 0.000; C 0.671 -0.069 -1.794; H 0.325 -0.784 -2.537; H 1.439 0.596 -2.183; C 0.594 1.255 1.371; H 1.688 1.192 1.413; H 0.390 2.264 0.989; C -0.008 1.081 2.762; H 0.374 1.823 3.468; H 0.211 0.093 3.174; H -1.096 1.174 2.743; I -1.764 -1.662 0.577"}}, {"species": "CH3", "spin_in_ωB97M-V": "doublet", "in_PBE0-D3(BJ)": {"bond_lengths_Å": {"C–H": [1.08]}, "atoms_Å": "C 0.000 0.000 0.000; H 0.208 0.568 0.894; H -0.318 -1.029 0.076; H 0.110 0.460 -0.970"}}, {"species": "AlH(C2H5)I", "spin_in_ωB97M-V": "singlet", "in_PBE0-D3(BJ)": {"ligands": [{"ligand": "C2H5", "count": 1, "distances_Å": {"Al–C": [1.949]}, "summed_bond_order": 0.84, "intrinsic_charge_e": -0.34}, {"ligand": "H", "count": 1, "distances_Å": {"Al–H": [1.58]}, "summed_bond_order": 0.9, "intrinsic_charge_e": -0.22}, {"ligand": "I", "count": 1, "distances_Å": {"Al–I": [2.485]}, "summed_bond_order": 1.11, "intrinsic_charge_e": -0.23}], "centre's_charge_e": {"intrinsic": 0.78, "Bader": 2.21}, "atoms_Å": "Al 0.000 0.000 0.000; C 1.622 0.713 -0.812; H 1.790 1.699 -0.361; H 2.452 0.098 -0.441; C 1.659 0.804 -2.335; H 1.528 -0.175 -2.799; H 0.859 1.440 -2.719; H 2.606 1.214 -2.694; H -0.217 -0.173 1.555; I -1.879 -0.697 -1.469"}}, {"species": "C2H4", "spin_in_ωB97M-V": "singlet", "in_PBE0-D3(BJ)": {"bond_lengths_Å": {"C–H": [1.08], "C–C": [1.32]}, "atoms_Å": "C 0.000 0.000 0.000; H 0.339 -0.491 0.905; H 0.673 0.726 -0.442; C -1.177 -0.274 -0.539; H -1.516 0.216 -1.444; H -1.849 -1.000 -0.097"}}, {"species": "Al(C2H5)", "spin_in_ωB97M-V": "singlet", "in_PBE0-D3(BJ)": {"ligands": [{"ligand": "C2H5", "count": 1, "distances_Å": {"Al–C": [1.998]}, "summed_bond_order": 0.84, "intrinsic_charge_e": -0.42}], "centre's_charge_e": {"intrinsic": 0.42, "Bader": 0.8}, "atoms_Å": "Al 0.000 0.000 0.000; C -0.193 -1.984 -0.135; H -1.087 -2.210 -0.733; H -0.406 -2.386 0.866; C 1.033 -2.681 -0.734; H 1.249 -2.323 -1.745; H 0.911 -3.765 -0.803; H 1.933 -2.502 -0.138"}}, {"species": "CH3CH2I", "spin_in_ωB97M-V": "singlet", "in_PBE0-D3(BJ)": {"bond_lengths_Å": {"C–H": [1.09], "C–C": [1.51], "C–I": [2.15]}, "atoms_Å": "C 0.000 0.000 0.000; H -0.191 0.753 -0.764; H 0.023 0.498 0.970; H -0.836 -0.706 -0.001; C 1.283 -0.744 -0.268; H 1.509 -1.481 0.498; H 1.294 -1.224 -1.242; I 2.986 0.566 -0.285"}}], "relaxed_again_in_plane_waves": {"method": "From the same search, relaxed in rev-vdW-DF2 with the spin held, and with vibrations by finite differences. Its entropy is harmonic, at 1 bar, with softer modes raised to 50 cm⁻¹.", "species": [{"species": "Al(C2H5)2I", "in_rev-vdW-DF2": {"spin": "singlet", "entropy_at_298_K_J_per_mol_K": 432, "wavenumbers_cm⁻¹_(imaginary_as_negative)": "18 23 80 83 113 194 231 246 283 288 528 574 602 622 887 911 928 943 994 1005 1182 1183 1210 1218 1371 1373 1389 1394 1447 1448 1456 1456 2898 2901 2928 2931 2935 2936 2992 2992 3006 3006"}}]}, "run_times": ["search over shapes, conformers and spins, with the learned potential OrbMol-v2, 10 runs (4 to 16 atoms): 13 to 85 s each on 4 vCPUs (AMD EPYC, Intel Xeon).", "rev-vdW-DF2 relaxations and vibrations in plane waves, in the DFT code (16 atoms): 1,527 s on 8 vCPUs (AMD EPYC).", "single points in four functionals in plane waves, in the DFT code, in which at least one calculation stopped for want of memory, 2 runs (16 atoms): 56 to 109 s each on 8 vCPUs (AMD EPYC).", "single points in four functionals in plane waves, in the DFT code, 2 runs (16 atoms): 74 to 120 s each on 16 vCPUs (AMD EPYC).", "PBE0-D3(BJ) relaxations and vibrations, in the DFT code (16 atoms): 139 s on 8 vCPUs (AMD EPYC).", "single points in four functionals, with PBE0's charges and bond orders, in the DFT code, 2 runs (16 atoms): 69 to 110 s each on 8 vCPUs (AMD EPYC).", "survey of the ways to fall apart, with the learned potential OrbMol-v2 (16 atoms): 107 s on 4 vCPUs (AMD EPYC).", "PBE0 single points without and with spin–orbit coupling, in the DFT code, 12 runs (1 to 16 atoms): 3 to 109 s each on 4 vCPUs (AMD EPYC).", "CCSD(T) in a triple-zeta basis, and MP2 in a quadruple-zeta one, in the DFT code, 5 runs (10 to 16 atoms): 30 to 292 s each on 16 vCPUs (AMD EPYC).", "PBE0-D3(BJ) relaxations and vibrations, in the DFT code, 10 runs (1 to 15 atoms): 8 to 408 s each on 4 vCPUs (AMD EPYC).", "single points in four functionals, with PBE0's charges and bond orders, in the DFT code, 10 runs (1 to 15 atoms): 8 to 150 s each on 4 vCPUs (AMD EPYC).", "CCSD(T) in a triple-zeta basis, and MP2 in a quadruple-zeta one, in the DFT code, 3 runs (8 to 9 atoms): 8 to 163 s each on 8 vCPUs (AMD EPYC).", "single points in four functionals in plane waves, in the DFT code, 11 runs (1 to 16 atoms): 59 to 297 s each on 8 vCPUs (AMD EPYC).", "CCSD(T) in a triple-zeta basis, and MP2 in a quadruple-zeta one, in the DFT code, 4 runs (1 to 7 atoms): 4 to 9 s each on 4 vCPUs (AMD EPYC).", "search for a saddle point, with the learned potential OrbMol-v2, 5 runs (16 atoms): 208 to 370 s each on 4 vCPUs (AMD EPYC, Intel Xeon).", "PBE0-D3(BJ) saddle search and vibrations, in the DFT code (16 atoms): 121 s on 8 vCPUs (AMD EPYC)."]}